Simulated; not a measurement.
{"formula": "Sr3La3MgTe8", "space_group": "R-3m", "property": "orbital make-up of the electronic states", "method": {"name": "r²SCAN+rVV10, with Löwdin's projections of the states", "program": "our DFT code", "known_error": "In our tests on 61 crystals, our DFT code and VASP agreed within 0.05 eV on a centre and 1 point on a share nine times in ten, but another choice of orbitals often changes a share by 10 to 60% of itself, and typically moves a centre by 0.1 eV, or by 0.3 for an early metal's d and 0.7 for a metal's p."}, "notes": ["Our DFT code projects the states on free atoms' orbitals, made orthogonal by Löwdin's method, and our own script averages over energy, so counts and shares are approximate.", "A shell's centre is the mean energy of the middle 80% of its filled states, over all its element's atoms, and its marks are the means around their 10% and 90% points. Its count includes its share of the bonds, so a formally empty shell has one too.", "Energies are from the Fermi level, and states are counted down to −12 eV, or −17 for La 5d, Te 5s and Te 5p. A shell may have gaps between its marks, so its centre is a mean and needn't be a level. Weight in a distant band can pull a mark far out, and the centre too.", "Densities of states are of both spins, and are converged to about 5%, except beside narrow peaks and in dips. Those at the Fermi level are averaged over about 0.1 eV, so beside a steep edge they take in its tail.", "The rest of the states lies in shells that aren't named, such as most elements' outer s, or in no orbital, as between the atoms. Most metals' empty p shells aren't projected on, so their neighbours' counts and shares take in part of that weight.", "The empty d shell of Sr is projected on for the shares, and not for the counts.", "The d shells of Sr and La are wide enough to take in part of the neighbours' states, so their weight in the filled states and at the Fermi level can be too high.", "The f shell of La is empty in the free atom, so its count is mixed in from other states, and its weight in the filled states and at the Fermi level depends much on the projection.", "These states are calculated without spin–orbit coupling, which would split Te 5p."], "structure": {"cell": {"a": 9.134, "c": 22.885}, "sites": [["Sr", "9d", 0.5, 0, 0.5], ["La", "9e", 0.5, 0, 0], ["Mg", "3a", 0, 0, 0], ["Te", "6c", 0, 0, 0.2514], ["Te", "18h", 0.1598, 0.8402, 0.077]], "relaxed_in": "r²SCAN+rVV10", "starting_structure": "a calculated one from the Alexandria database"}, "values": {"filled_shells": {"La 5d": {"electrons_per_atom": 1.9, "centre_eV": null, "lower_mark_eV": null, "upper_mark_eV": -0.9}, "La 4f": {"electrons_per_atom": 0.2, "centre_eV": -2.68, "lower_mark_eV": -4.4, "upper_mark_eV": -1.6}, "Te 5s": {"electrons_per_atom": 1.7, "centre_eV": -11.61, "lower_mark_eV": -12.2, "upper_mark_eV": -11.3}, "Te 5p": {"electrons_per_atom": 4.9, "centre_eV": -3.25, "lower_mark_eV": -4.4, "upper_mark_eV": -2.1}}, "states_at_the_fermi_level_per_eV_per_atom": 0.28, "mean_states_per_eV_per_atom_in_ranges_from_the_fermi_level": {"−1.5 to 0 eV": 0.044, "−0.3 to 0 eV": 0.21, "0 to 0.3 eV": 0.37, "0 to 1.5 eV": 2.03}, "shares_at_the_fermi_level_percent": {"La 5d": 61, "Sr 4d": 25, "Te 5p": 5, "La 4f": 5, "the rest": 5}, "states_at_the_fermi_level_per_eV_per_atom_of_its_element": {"Sr 4d": 0.34, "La 5d": 0.84, "La 4f": 0.066, "Te 5s": 0.001, "Te 5p": 0.027}}, "ground_state": {"method": "r²SCAN+rVV10", "program": "our DFT code", "energy_above_hull_meV_per_atom": 70, "magnetic_order": "none"}, "notes_on_the_results": {"notes": ["Part of La 5d lies far down, among the s bands, which pull its lower mark down to −9.6 eV, and can pull its centre too, which comes out at −3.74 eV, so neither is given as a value.", "Within 1.5 eV of the Fermi level the density of states, per eV and atom and averaged over about 0.1 eV, is highest (7.10) at +1.30 eV. It stays above half of that from +1.12 to +1.48 eV. Unaveraged, it is under 0.002, as in a gap or a very light band, from about −1.69 to −0.39 eV.", "The remaining notes are on the crystal's structure and ground state.", "The ground state's Fermi level lies about 0.4 eV above a gap of about 1.3 eV, with 1 electron between them for every 15 atoms."]}, "run_times": {"this_property": ["Our DFT code, r²SCAN+rVV10 single point with density of states, 2 runs (15 atoms, 5×5×5 k-mesh, 9×9×9 k-mesh for the density of states): 45 to 98 s each on 16 vCPUs (Intel Xeon).", "Of these, the runs added for the analysis of the shells (methods run: r²SCAN+rVV10) used 12 vCPU-minutes.", "Of these, the runs added for the analysis of the Fermi level (methods run: r²SCAN+rVV10) used 26 vCPU-minutes.", "A calculation may also rest on runs that weren't added for it."]}}